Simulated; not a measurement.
{"material": "MnSb on InAlAs₂(110)", "family": "semiconductors under one contact", "design": {"semiconductor": "InAlAs2", "face": "(110)", "contact": "MnSb"}, "method": "Our DFT code. The contact is strained by up to 7% to fit the semiconductor's face, in up to eight orientations. For each, the learned potential PET-MAD searches where the two crystals end and how their outer atoms lie. Cells are ranked by its interface energy plus its energy for straining 1 nm of the contact. The lowest four, of those within 0.4 J/m² of the lowest, are relaxed in r²SCAN with PAW at 480 eV. Each alternates semiconductor and contact, with no vacuum and two interfaces, which are searched separately. Unless the face is polar, its barrier is the mean of the two. The electrostatic potential in the semiconductor's middle places the bulk's HSE06 band edges against r²SCAN's Fermi level, and the result is the mean over the cells. A cell's k-mesh is shifted to leave out the zone's centre and its other high-symmetry points, so that r²SCAN's narrow gap holds the Fermi level back less. VASP supplied the edges' small steps from the k-mesh to the true extrema, and the valence edge's rise by spin–orbit coupling.", "check_against_measurements": {"summary": "The calculated electron barriers were compared with 84 published values, for cleanly laid metals and a few silicides on 16 semiconductors, and their difference between two semiconductors under one contact was 0.42 eV off (root mean square), or 0.38 eV without two partly finished cases. Diamond, SiC, GaN and ZnO were then set aside, as their barriers had been 0.6 to 1.2 eV off in separate checks of changing the contact, and on the other eleven it was 0.30 eV off, against 0.58 eV for predicting none, with barriers that were 0.16 eV too low on average, and nearly 0.4 eV on ZnS, ZnTe and CdTe. The difference between two contacts on one III–V crystal was worse than predicting none, and so was that between two nitrides or other such compounds on Si or Ge. On Ge, counting a later comparison, six of the seven contacts that were calculated under 0.35 eV measure 0.49 to 0.60. The ordered alloys, InAs, GaSb, AlSb, AlP, BP, BAs, BeTe, CdSe, the polar faces of CdS, compound contacts on any of these but Si and Ge, hole barriers, interface energies and the effect of changing the face are unchecked.", "properties": {"electron barrier": {"bar": "missed, with an error in a change of 0.42 eV, against a bar of 0.40 and 1.50 for predicting no change, once two partly finished cases are counted", "least_change_taken_as_resolved": "0.45 eV"}}, "failed": {"a barrier's change between two contacts on one III–V crystal": "an error in a change of 0.22 eV, against a bar of 0.40 and 0.17 for predicting no change", "a barrier's change between two nitrides or other such compounds on Si or Ge": "an error in a change of 0.36 eV, against a bar of 0.40 and 0.26 for predicting no change"}}, "no_result": "2 of its 2 cells gave no result, as their electrons didn't reach self-consistency, their distances or energies were impossible, or their runs were lost.", "run_times": ["structure search with the learned potential PET-MAD, 2 runs (79 to 136 atoms): 612 to 786 s each on 16 vCPUs (AMD EPYC)."]}